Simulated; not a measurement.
{"formula": "FePd2Pt2", "space_group": "I4/mmm", "property": "altermagnetism and spin splitting", "method": {"name": "r²SCAN", "program": "dft", "known_error": "Its classing of a given order agreed with a second analysis for all 137 antiferromagnets in our tests, so it is as sure as the calculated order and structure."}, "notes": ["These values belong to the calculated collinear order, which may well not be the real one, and another order would have others.", "The values leave out spin–orbit coupling.", "The remaining notes are on the crystal's structure and ground state.", "r²SCAN puts the magnetic metals Cr, Fe and Co too low in energy beside many of their compounds, so one that has been made can seem unstable, most of all where that element is among its competing phases.", "r²SCAN can give a metal moments that are too large, or that the real one lacks, and can choose the wrong order."], "caution": "The crystal's structure or ground state is in some doubt; see the notes after the results.", "values": {"is_altermagnet": false, "largest_spin_moment_within_a_sphere_μB": 3.36}, "structure": {"cell": {"a": 2.738, "c": 19.484}, "sites": [["Fe", "2a", 0, 0, 0], ["Pd", "4e", 0, 0, 0.1981], ["Pt", "4e", 0, 0, 0.4073]], "relaxed_in": "r²SCAN", "starting_structure": "a calculated one from the Alexandria database"}, "ground_state": {"method": "r²SCAN", "program": "dft", "energy_above_hull_meV_per_atom": 8, "magnetic_order": "antiferromagnetic", "kind_of_order_is_decided_in_this_method": false}, "notes_on_the_results": {"notes": ["In the calculated order, spins are parallel out to 9.87 Å, and opposed in all of the Fe–Fe pairs at 9.93 Å and in all at 10.66 Å. The real crystal's pattern can be another.", "It isn't an altermagnet, since a translation takes one spin's atoms to the other's, which makes the two spins' bands the same at every k-point. None of the orders that were searched is one.", "The remaining notes are on the crystal's structure and ground state.", "The magnetic order is undecided, since the lowest states are too close to rank with confidence."]}}